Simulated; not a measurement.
{"formula": "La(SeO3)F", "space_group": "P2_1/m", "property": "band gap under pressure", "method": {"name": "r²SCAN, from cells of slightly less and more volume with the shape and atoms relaxed, at 0 K", "program": "dft", "known_error": "In our tests of r²SCAN on nine mostly stiff crystals without moments, the gap's dE/d ln V was on average 1.0 eV from the measured one and its dE/dP 7 meV per GPa, though a soft crystal's error per GPa can be many times that."}, "notes": ["The remaining notes are on the crystal's structure and ground state.", "The gap in r²SCAN is typically 20 to 30% too narrow, by our tests."], "caution": "Some of these results are doubtful; see the notes after them.", "structure": {"cell": {"a": 4.693, "b": 7.404, "c": 6.8, "beta": 98.19}, "sites": [["La", "2e", 0.0505, 0.25, 0.146], ["Se", "2e", 0.8122, 0.25, 0.6496], ["O", "2e", 0.068, 0.25, 0.5017], ["O", "4f", 0.0816, 0.5791, 0.1847], ["F", "2e", 0.5515, 0.25, 0.1597]], "relaxed_in": "r²SCAN", "starting_structure": "a guess, made by putting other elements into another crystal's structure, and relaxing or resizing it with learned potentials"}, "values": {"gap_slope_with_pressure_meV_per_GPa": null, "gap_slope_with_log_volume_eV": null, "least_direct_gap_slope_with_log_volume_eV": 4.35, "hydrostatic_bulk_modulus_GPa": 27.8}, "ground_state": {"method": "r²SCAN", "program": "dft", "energy_above_hull_meV_per_atom": 57, "band_gap_eV": 4.63, "magnetic_order": "none"}, "notes_on_the_results": {"notes": ["With 2% less and more volume (steps of 0.02 in ln V), and the shape and atoms relaxed, the pressure changes by +0.53 and −0.58 GPa, which is a bulk modulus of 27.8 GPa. Each 1% of volume changes a by 0.13%, b by 0.16% and c by 0.42%, and the angles too.", "The r²SCAN gap changes by −109 meV when squeezed and by +138 meV when stretched. Those make no single slope. The squeezed side alone gives a dE/d ln V of 5.43 eV and the stretched side 6.88, and neither counts as a result.", "The least direct gap changes by −80 meV when squeezed and by +94 meV when stretched, so its dE/d ln V is 4.35 eV and its dE/dP is −156.6 meV per GPa.", "In this method a strain lowers the structure's energy, so it is mechanically unstable, and these results are for it with its symmetry kept.", "The remaining notes are on the crystal's structure and ground state.", "Another structure of this formula, one from the Materials Project in space group P2_1/c, lies 53 meV per atom below the crystal."]}, "run_times": {"this_property": ["r²SCAN relaxation in a fixed cell, 9 runs (12 atoms, 168 k-points): from 8 s (2 steps) to 24 s (6 steps) on 16 vCPUs (AMD EPYC), summing to 2.9 min.", "r²SCAN single point with band energies, 3 runs (12 atoms, 45 k-points): from 15 s (bands at 59 k-points) to 17 s (bands at 48 k-points) on 4 vCPUs (AMD EPYC), summing to 48 s.", "Together these used 50 vCPU-minutes."]}}